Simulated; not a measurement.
{"formula": "Nb3Mn8Ir", "space_group": "P3m1", "property": "relaxed structure and formation energy", "method": {"name": "r²SCAN", "program": "dft", "known_error": "On magnetic metals in our tests, it missed measured formation enthalpies by 0.08 eV per atom and volumes by 2% on average. Its competing phases and elements may have used any of our builds. Put on one zero, their energies agreed within 0.13 meV per atom in nine of ten, but about one magnetic run in fifty ended in another state."}, "notes": ["A learned potential took the relaxation's first steps, and DFT finished it. No distortion of lower symmetry was looked for, except any that an order of spins or orbitals brings, so the crystal may be unstable against one.", "The values with spin–orbit coupling rest on a further run, with no atom moved and the spins started along c. All the others leave it out.", "The hull is built from a list of measured and predicted phases of these elements, in the same method. Most of those were relaxed by a learned potential and then loosely by DFT, which in a few left the potential's cell as it was.", "In our tests the cohesive energies of 22 transition metals missed by 0.4 eV per atom on average, and a compound carries its elements' errors in proportion.", "The states at the Fermi level are averaged over about 0.1 eV.", "A label such as Nb1 counts that element's sites, in the structure's order.", "The formation energy is relative to bcc Nb, antiferromagnetic δ-Mn (lower in r²SCAN than its usual form) and fcc Ir.", "Our list of phases has no other structure of this formula, so none was compared.", "A non-collinear magnetic order, of which none was calculated, may be lower.", "r²SCAN can give a metal moments that are too large, or that the real one lacks, and can choose the wrong order.", "r²SCAN's large moments on Mn made several metals' volumes over 5% too large in our tests."], "caution": "Some of these results are doubtful; see the notes after them.", "structure": {"cell": {"a": 4.988, "c": 7.952}, "sites": [["Nb", "1a", 0, 0, 0], ["Nb", "1a", 0, 0, 0.3598], ["Nb", "1b", "1/3", "2/3", 0.5118], ["Mn", "1c", "2/3", "1/3", 0.434], ["Mn", "1c", "2/3", "1/3", 0.9346], ["Mn", "3d", 0.4941, 0.5059, 0.183], ["Mn", "3d", 0.839, 0.161, 0.6871], ["Ir", "1b", "1/3", "2/3", 0.8697]], "relaxed_in": "r²SCAN", "before_relaxation": {"source": "a calculated one from the Alexandria database", "space_group": "P3m1", "cell": {"a": 4.758, "c": 7.862}, "sites": [["Nb", "1a", 0, 0, 0], ["Nb", "1a", 0, 0, 0.3774], ["Nb", "1b", "1/3", "2/3", 0.5119], ["Mn", "1c", "2/3", "1/3", 0.445], ["Mn", "1c", "2/3", "1/3", 0.9436], ["Mn", "3d", 0.4946, 0.5054, 0.19], ["Mn", "3d", 0.8396, 0.1604, 0.695], ["Ir", "1b", "1/3", "2/3", 0.8734]]}}, "values": {"formation_energy_eV_per_atom": -0.095, "energy_above_hull_meV_per_atom": 68, "cohesive_energy_eV_per_atom": 4.45, "band_gap_eV": 0.0, "states_at_fermi_level_per_eV_per_atom": 0.71, "unenhanced_sommerfeld_coefficient_mJ_per_K2_per_mol_of_atoms": 1.67, "density_g_per_cm3": 8.82, "volume_Å3_per_atom": 14.28, "magnetic_order": "antiferromagnetic", "kind_of_order_is_decided_in_this_method": true, "net_moment_μB_per_formula_unit": 0.0, "formation_energy_with_spin_orbit_eV_per_atom": -0.097, "band_gap_with_spin_orbit_eV": 0.0, "states_at_fermi_level_with_spin_orbit_per_eV_per_atom": 0.71, "dimensions_of_bonding": 3, "is_polar": true, "nearest_neighbours_Å": {"Mn–Mn": 2.41, "Nb–Ir": 2.85, "Nb–Mn": 2.85, "Nb–Nb": 2.86}, "neighbours": {"Nb1": "12 Mn (3 at 2.85, 6 at 2.89 and 3 at 2.93 Å), 1 Nb at 2.86 Å and 3 Ir at 3.06 Å", "Nb2": "4 Nb (1 at 2.86 and 3 at 3.12 Å) and 12 Mn (6 at 2.86, 3 at 2.94 and 3 at 2.95 Å)", "Nb3": "1 Ir at 2.85 Å, 12 Mn (6 at 2.86, 3 at 2.95 and 3 at 2.96 Å) and 3 Nb at 3.12 Å", "Mn1": "6 Mn (3 at 2.49 and 3 at 2.50 Å) and 6 Nb (3 at 2.94 and 3 at 2.95 Å) [icosahedron]", "Mn2": "6 Mn at 2.47 Å, 3 Ir at 2.93 Å and 3 Nb at 2.93 Å [icosahedron]", "Mn3": "6 Mn at 2.41 to 2.58 Å, 1 Ir at 2.85 Å and 5 Nb (2 at 2.86, 2 at 2.89 and 1 at 2.96 Å) [icosahedron]", "Mn4": "6 Mn at 2.41 to 2.58 Å, 4 Nb (1 at 2.85, 2 at 2.86 and 1 at 2.95 Å) and 2 Ir at 2.89 Å [icosahedron]", "Ir": "4 Nb (1 at 2.85 and 3 at 3.06 Å) and 12 Mn (3 at 2.85, 6 at 2.89 and 3 at 2.93 Å)"}, "lowest_mixture_of_other_formulas": [{"formula": "Mn", "share_of_atoms": 0.667}, {"formula": "Nb3Ir", "space_group": "Pm-3n", "share_of_atoms": 0.333, "formation_energy_eV_per_atom": -0.487, "structure_is_from": "the Materials Project"}], "energy_above_that_mixture_meV_per_atom": 68}, "notes_on_the_results": {"notes": ["In its magnetic order, a distortion strains the crystal by up to 1.2% and shifts atoms by up to 0.08 Å, which is averaged out in the structure that is given."]}, "run_times": {"relaxation_and_ground_state": ["The learned potential PET-OMat, first guess at the structure, which DFT may not use (12 atoms): 12 s on 4 vCPUs (AMD EPYC).", "r²SCAN single point, 2 runs (12 atoms, spin-polarised): 83 s (288 k-points, light settings) and 3.3 min (75 k-points) on 4 vCPUs (AMD EPYC).", "r²SCAN single point (12 atoms, 288 k-points, spin-polarised, light settings): 2.8 min on 16 vCPUs (AMD EPYC).", "r²SCAN relaxation, 8 runs (spin-polarised): from 31 s (12 atoms, 243 k-points, 9 steps) to 2.7 min (24 atoms, 135 k-points, 8 steps) on 16 vCPUs (AMD EPYC), summing to 12 min.", "r²SCAN single point, 21 runs (12 atoms, light settings): from 17 s (320 k-points) to 47 s (288 k-points, spin-polarised) on 4 vCPUs (AMD EPYC), summing to 11 min.", "r²SCAN single point, 54 runs (spin-polarised): from 13 s (12 atoms, 320 k-points, light settings) to 2.0 min (24 atoms, 256 k-points, light settings) on 16 vCPUs, summing to 33 min.", "r²SCAN single point, with its SCF unconverged (12 atoms, 288 k-points, spin-polarised, light settings): 6.4 min on 4 vCPUs (AMD EPYC).", "r²SCAN single point with band energies (24 atoms, 400 k-points, bands at 195 k-points, spin-polarised): 3.7 min on 16 vCPUs (AMD EPYC).", "r²SCAN single point with density of states (24 atoms, 54 k-points, 432-point k-mesh for the density of states, spin-polarised): 78 s on 16 vCPUs (AMD EPYC).", "r²SCAN+SOC single point with density of states (24 atoms, 54 k-points, 432-point k-mesh for the density of states): 5.2 min on 16 vCPUs (AMD EPYC).", "Together these used 17 vCPU-hours."]}}